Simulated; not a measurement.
{"formula": "H2S", "space_group": "Pbcm", "property": "lattice thermal conductivity", "of": {"temperature_K": 600}, "method": {"name": "the phonons' Boltzmann equation with three-phonon, four-phonon and isotope scattering, and wave-like tunnelling between branches, on forces from r²SCAN+rVV10", "program": "The DFT code, phono3py 4.13 and FourPhonon 1.3, with our own scripts for the force constants", "known_error": "In our tests near 300 K, some in PBEsol, crystals that were too anharmonic for this method or had imaginary modes came out at 0.3 to 4 times the measured value."}, "notes": ["An element's sites are numbered in the order in which the structure lists them.", "Wavevectors q are in the reciprocal axes of the conventional cell.", "The remaining notes are on the crystal's structure and ground state.", "In a crystal of molecules, the gap in r²SCAN+rVV10 was typically 35 to 45% narrower than by G₀W₀ in our tests."], "caution": "Some of these results are doubtful; see the notes after them.", "values": {"conductivity_W_per_m_K": null}, "structure": {"cell": {"a": 4.008, "b": 12.934, "c": 6.495}, "sites": [["H", "4d", 0.1852, 0.2209, 0.25], ["H", "4d", 0.2025, 0.0677, 0.25], ["H", "8e", 0.3177, 0.6237, 0.598], ["S", "4d", 0.0363, 0.6416, 0.25], ["S", "4d", 0.4591, 0.3953, 0.25]], "relaxed_in": "r²SCAN+rVV10", "starting_structure": "a calculated one from the Materials Project"}, "ground_state": {"method": "r²SCAN+rVV10", "program": "dft", "energy_above_hull_meV_per_atom": 0, "magnetic_order": "none"}, "notes_on_the_results": {"notes": ["The conductivity isn't settled, since in displacements as large as thermal motion's at 600 K the cubic forces are 32.6% of the harmonic ones, and we trust force constants of the lattice at rest only up to 30%. The fitted force constants give no imaginary phonon.", "Its phonons' widths are on average 82.1% of their frequencies, counting none as over 100%, where we trust this perturbation theory only up to 8%. Without four-phonon scattering, whose calculated rates are unsure once they are so high, the mean width would be 12.3%. Much of the heat would pass by tunnelling between modes, which this method overestimates in a crystal of weakly bound layers, chains or molecules. The solution itself came to 4.90 W/(m K), as a mean over directions. That and the figures below may be far off, and count as no values. In our tests, crystals that were too anharmonic mostly came out at 0.4 to 0.9 times their measured conductivities, but CuI at 4 times. The force constants were fitted to the forces in 58 randomly displaced supercells, with Born charges found by perturbation theory with r²SCAN.", "By direction, the solution came to 6.30 W/(m K) along a, 4.26 along b and 4.13 along c. The lowest isn't settled, since much of it is tunnelling between modes, which this method overestimates across weakly bound layers or chains. The middle principal value, 4.26, may be too high, since 99% of it is tunnelling between modes, which this method overestimates across weakly bound chains or molecules.", "The heat capacity is 2.13 MJ/(m³ K). In displacements as large as classical thermal motion's, the cubic forces are 33% of the harmonic ones. The strongest bonds set that figure, which says little of a loosely held atom. Over all the modes, most of which carry little heat, the phonons' widths are on average 82.1% of their frequencies, and would be 12.3% without four-phonon scattering. Four-phonon collisions make 74% of the scattering of those that carry the heat.", "Half of the heat is carried by phonons below 40 cm⁻¹, and nine tenths below 96, in a spectrum that reaches 2570 and whose widest gap runs from 1219 to 2504. Half is carried by free paths of over 0.41 nm, in modes that hold 1.6% of the heat capacity. Half is carried by phonons that are faster than 1.9 km/s, and half by those that live longer than 0.21 ps. These medians follow whichever modes still carry the heat, so more scattering can raise them.", "By frequency, in steps of 20 cm⁻¹ from zero, the shares of the heat are 12, 37, 19, 15, 7 and 4%, with 4% above 120. By branch, counted from the lowest at each wavevector, the first 6 carry 19, 16, 17, 6, 5 and 7%, and the other 66 together 31%.", "These are the 8 modes with the largest shares of the heat on this mesh of 273 wavevectors, each with its number of equivalent wavevectors, its frequency, speed and lifetime, and their joint share: branch 3 at q = (1/13, 0, 0), ×2, 22 cm⁻¹, 3.4 km/s, 1.2 ps, 3.0%; branch 3 at q = (0, 0, 1/7), ×2, 26 cm⁻¹, 3.5 km/s, 0.82 ps, 2.7%; branch 2 at q = (0, 1/3, 1/7), ×4, 27 cm⁻¹, 3.3 km/s, 0.45 ps, 2.6%; branch 1 at q = (1/13, 1/3, 1/7), ×8, 22 cm⁻¹, 1.9 km/s, 0.74 ps, 2.3%; branch 2 at q = (1/13, 0, 1/7), ×4, 20 cm⁻¹, 2.0 km/s, 1.2 ps, 2.2%; branch 2 at q = (0, 0, 1/7), ×2, 15 cm⁻¹, 2.0 km/s, 1.9 ps, 2.1%; branch 2 at q = (1/13, 1/3, 1/7), ×8, 31 cm⁻¹, 2.4 km/s, 0.53 ps, 2.0%; branch 3 at q = (0, 1/3, 1/7), ×4, 30 cm⁻¹, 3.0 km/s, 0.64 ps, 2.0%. The modes nearest Γ also stand for the longer waves that the mesh misses, so their shares, and those of the lowest frequencies, depend on the mesh. The four-phonon rates are sampled at random, so the lifetime and share of a mode that is scattered mostly that way can be far off.", "It would be 9% higher without four-phonon scattering, the same with one isotope of each element, and the same by relaxation times, which treat every collision as resisting the flow. Tunnelling between modes gives 99% of it, or 4.8 W/(m K), which is left out of the shares of the heat above. In grains of 100 nm, whose walls scatter every phonon, it is 4.90 W/(m K), or 100% as much. That includes 4.8 W/(m K) of tunnelling, which was calculated again with the walls' scattering added to the modes' widths. Of the heat in those grains, tunnelling aside, half is carried below 40 cm⁻¹ and nine tenths below 96, and the lowest three branches carry 51%. Tunnelling isn't calculated again for the mean values without four-phonon scattering and with one isotope of each element, but is held at 4.8 W/(m K).", "By the fitted force constants, the lowest optical mode at Γ is 22 cm⁻¹, moving the atoms mostly along c, with 94% of its kinetic energy on S (49% on S1 and 45% on S2); and the lowest mode of the waves that double the cell, at q = (0, 1/2, 0), is 10 cm⁻¹, moving the atoms mostly along c, with 94% of its kinetic energy on S (47% on S1 and 47% on S2). Under 40 cm⁻¹ the fit can be off by tens of cm⁻¹, and can hide a weak instability. A mode can be low because its atoms are heavy, so these shares needn't show which atom is held most loosely.", "At 600 K its phonons are strongly damped. Heat then also shifts their frequencies, which is left out, and can change the value by a third or more. The widths and the four-phonon share may be too high, and the conductivity too low, since the crystal has stiff bonds, with phonons up to 2570 cm⁻¹, and where such bonds swing, as in a molecular ion, this method can overstate four-phonon scattering. Hydrogen's zero-point motion is large, and its effect on the force constants is left out. In our test, r²SCAN gave LiH 1.5 times its measured conductivity, and NaH 3 times a pressed pellet's.", "In its harmonic spectrum, by frozen waves, a mode at Γ or on the zone's boundary is too soft, beside the calculation's noise, to be sure of its frequency or that it's real."]}, "run_times": {"this_property": ["Drawing of randomly displaced supercells: 2 s on 4 vCPUs (Intel Xeon).", "r²SCAN+rVV10 single point, 62 runs: from 5 s (72 atoms, 8 k-points) to 17 s (120 atoms, 2×2×2 k-mesh) on 16 vCPUs, summing to 10 min.", "r²SCAN DFPT permittivity and Born charges with their ground state (24 atoms, 30 k-points, further k-points of its own for the field's response): 12 s on 16 vCPUs (Intel Xeon).", "phono3py and FourPhonon, phonon Boltzmann transport with three-phonon scattering and randomly sampled four-phonon processes, after a fit of force constants to given forces (24 atoms, 273 three-phonon q-points): 4.5 min on 16 vCPUs (AMD EPYC).", "Together these used 4.0 vCPU-hours."]}}